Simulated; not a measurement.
{"formula": "Hg2PBr", "space_group": "Pmma", "property": "spin–orbit splittings at the band edges", "method": {"name": "r²SCAN with spin–orbit coupling", "program": "dft", "known_error": "In our tests on 11 semiconductors with no atom heavier than tellurium, r²SCAN's split-off energies were typically 5% under the measured ones (in Carrier and Wei, arXiv:cond-mat/0403409), while its gaps are usually too narrow, and its spin splittings have had only one test against measurement (Sakano et al., arXiv:1205.3005)."}, "notes": ["The bands, and so the gap, were made self-consistent with spin–orbit coupling, with no atom moved.", "The crystal has an inversion, which with time reversal keeps every level twofold, so no band's spins are split.", "Coordinates of k are in the reciprocal axes of the conventional cell.", "The remaining notes are on the crystal's structure and ground state.", "The gap in r²SCAN+rVV10 is typically 20 to 30% too narrow, by our tests."], "structure": {"cell": {"a": 7.15, "b": 4.548, "c": 7.005}, "sites": [["Hg", "2a", 0, 0, 0], ["Hg", "2f", 0.25, 0.5, 0.3573], ["P", "2e", 0.25, 0, 0.2309], ["Br", "2f", 0.25, 0.5, 0.7526]], "relaxed_in": "r²SCAN+rVV10", "starting_structure": "a calculated one from the Alexandria database"}, "values": {"r²SCAN_gap_without_the_coupling_eV": 1.39, "r²SCAN_gap_with_the_coupling_eV": 1.43, "valence_top_at": "zone-boundary point k = (0, 0, 0.5)", "conduction_bottom_at": "Γ", "valence_spin_splitting_meV": 0, "valence_spin_splitting_coefficient_α_eV_Å": 0, "conduction_spin_splitting_meV": 0, "conduction_spin_splitting_coefficient_α_eV_Å": 0}, "ground_state": {"method": "r²SCAN+rVV10", "program": "dft", "energy_above_hull_meV_per_atom": 22, "magnetic_order": "none"}, "notes_on_the_results": {"notes": ["Without the coupling, neither edge is a threefold level that lies clear of the other bands, so no split-off energy is given."]}, "run_times": {"this_property": ["r²SCAN single point, 2 runs (8 atoms): 7 s (48 k-points) and 23 s (160 k-points) on 4 vCPUs (Intel Xeon).", "r²SCAN single point with band energies, 2 runs (8 atoms, 48 k-points): 12 s (bands at 8 k-points) and 28 s (bands at 68 k-points) on 4 vCPUs (Intel Xeon).", "r²SCAN+SOC single point with band energies (8 atoms, 48 k-points, with a search for the band edges over many further k-points): 7 s on 16 vCPUs (Intel Xeon).", "Together these used 6.5 vCPU-minutes."]}}